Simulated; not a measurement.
{"material": "amorphous Ta₇₄Zr₂₆ oxide", "nominal_atomic_percent": {"O": 70.33, "Ta": 21.96, "Zr": 7.72}, "how_its_cells_were_made": "The learned potential PET-MAD-S 1.6 cooled 6 melts of about 100 atoms (starting temperature 4100 to 4500 K) at 91 to 99 K/ps, with its pressure corrected to DFT's, to 45% of their starting temperature, and then to 300 K in a few ps. VASP, in r²SCAN+rVV10 without spin, then relaxed each glass's atoms and volume at 0 K. Springs kept the hot anions from pairing. So fast a quench leaves more disorder than a real glass has, and the composition may really crystallise or unmix.", "cell": "Number 4 of 6. One cell's values scatter about the glass's.", "atoms_in_the_cell": {"O": 71, "Ta": 22, "Zr": 8}, "structure": {"method": "A learned potential's quench, last relaxed in r²SCAN+rVV10 by our DFT code.", "cubic_cell_side_angstrom": 11.023, "positions_angstrom": {"O": [[2.61, 10.47, 10.24], [9.86, 0.98, 3.81], [6.67, 2.89, 10.75], [10.12, 10.5, 0.98], [2.78, 3.49, 3.2], [4.19, 7.74, 9.63], [5.7, 5.99, 5.4], [2.44, 1.98, 8.17], [9.56, 5.89, 8.96], [10.44, 8.49, 7.76], [2.73, 8.75, 5.38], [0.93, 10.46, 5.74], [5.42, 3.01, 1.86], [7.21, 4.36, 8.9], [7.57, 1.32, 5.12], [10.93, 3.05, 2.08], [5.14, 10.66, 8.88], [6.89, 7.08, 10.1], [4.78, 10.4, 0.93], [3.02, 9.72, 2.92], [5.32, 5.19, 10.92], [3.63, 1.36, 1.62], [3.51, 6.74, 3.89], [7.93, 5.52, 1.02], [0.66, 3.02, 5.47], [7.15, 1.69, 8.43], [9.47, 8.02, 2.52], [8.77, 5.58, 3.76], [4.8, 8.08, 7.03], [1.12, 7.64, 2.84], [5.06, 3.07, 7.6], [4.23, 0.85, 4.26], [8.66, 2.0, 1.62], [7.4, 4.24, 6.08], [4.51, 2.01, 10.09], [5.14, 5.52, 8.02], [4.86, 7.81, 1.62], [8.21, 10.72, 7.36], [1.39, 6.71, 6.62], [10.06, 5.25, 6.33], [9.18, 1.23, 10.05], [1.74, 1.0, 4.02], [6.14, 5.77, 2.78], [7.6, 6.66, 7.51], [9.15, 3.13, 7.96], [10.16, 1.2, 6.65], [9.55, 3.85, 10.88], [2.7, 5.87, 1.43], [0.83, 1.97, 10.27], [2.33, 8.66, 0.72], [6.12, 0.75, 2.63], [1.18, 4.42, 11.0], [7.98, 10.3, 2.54], [2.97, 4.58, 6.16], [3.41, 4.22, 9.5], [0.84, 4.31, 8.02], [6.86, 0.31, 0.11], [5.62, 9.12, 3.93], [6.98, 8.81, 8.31], [10.63, 5.64, 1.74], [9.85, 7.65, 10.89], [2.09, 9.25, 8.1], [7.14, 8.4, 1.26], [8.48, 9.5, 10.13], [1.19, 0.51, 1.51], [5.26, 3.57, 4.61], [10.68, 8.0, 5.09], [7.67, 3.29, 3.37], [3.53, 0.0, 6.48], [1.27, 7.02, 9.8], [0.7, 5.32, 4.13]], "Ta": [[0.18, 1.22, 5.07], [8.52, 5.0, 7.44], [0.86, 8.51, 6.55], [10.59, 6.95, 3.54], [7.01, 4.93, 4.18], [3.0, 7.46, 2.24], [5.46, 1.46, 0.63], [5.29, 3.82, 9.46], [6.31, 6.44, 0.86], [2.47, 8.4, 9.8], [2.72, 10.65, 1.21], [4.78, 4.42, 6.36], [7.98, 1.16, 3.21], [1.77, 3.32, 9.29], [4.29, 2.44, 3.26], [6.04, 9.69, 2.19], [2.82, 10.64, 4.81], [8.35, 2.85, 9.75], [9.03, 9.07, 0.96], [8.31, 1.42, 6.87], [5.75, 7.35, 8.47], [0.92, 4.85, 6.09]], "Zr": [[10.78, 5.82, 10.59], [10.59, 1.45, 0.66], [1.37, 4.44, 2.13], [4.63, 7.8, 5.1], [3.36, 0.23, 8.42], [9.08, 4.13, 1.96], [7.09, 10.73, 9.16], [8.82, 7.9, 8.9]]}}, "density": {"method": "The volume that VASP's r²SCAN+rVV10 gave after the learned potential's quench.", "known_error": "It was 4% from the measured density (root mean square) in 45 oxide glasses and dense films.", "g_per_cm3": 7.25}, "thermal_conductivity": {"method": "Calculated by the harmonic theory of Allen and Feldman, in r²SCAN+rVV10 without spin, by our plane-wave PAW DFT code. That relaxed the cell's atoms again at its volume, to 0.003 eV/Å, and found its force constants by perturbation theory, at 500 eV and Γ. They were interpolated to 4×4×4 wavevectors, with the long-ranged forces of the Born charges. A mode's diffusivity sums its couplings to the others by the heat flux, and we gave that sum's delta function a Gaussian's standard deviation of 1.1 meV, which is four spacings of the lower half of the modes. The modes have Bose–Einstein statistics, and the structure is frozen at every temperature. Anharmonicity, the long free paths of sound waves, any electrons' heat and a film's interfaces are left out.", "known_error": "It usually reads low, and it failed its check on films. For about 55 bulk oxide glasses at room temperature, it gave a median 0.8 of the measured value, and 0.65 to 1.1 for eight in ten. About a quarter of those were measured as diffusivities, which we multiplied by our own heat capacities. For 19 oxide and nitride films the median was 0.8 too, but that range was 0.5 to 1.6, and it predicted the changes between one laboratory's films no better than assuming none. In–Zn and In–Ga–Zn oxides read 0.45 to 0.75, and no oxide of Hf or Zr could be checked. Other temperatures are nearly unchecked, and the cold values can be much lower still, as Si₃N₄'s was at 100 K.", "at_300_k_w_per_m_k": 0.792, "along_x_y_and_z_at_300_k_w_per_m_k": [0.789, 0.763, 0.822], "by_temperature_w_per_m_k": {"100 K": 0.406, "150 K": 0.553, "200 K": 0.659, "250 K": 0.735, "300 K": 0.792, "400 K": 0.865, "500 K": 0.907, "600 K": 0.933}}, "dielectric_response": {"method": "Perturbation theory in r²SCAN+rVV10 by our DFT code, on a shifted 2×2×2 mesh, with the ions' part from the harmonic modes at Γ. One soft mode can dominate that part in a cell.", "known_error": "These weren't themselves checked against measurements. In 356 oxide cells both constants were a median 2% above those of a method in VASP, whose static constant erred by about 25% against measured oxides. That one was 1.6 to 1.8 times too high for five of nine films with much La or Zr, and only 0.4 to 0.6 of the four highest measured constants, those of Nb₂O₅, SrTa₂O₆, LaLuO₃ and a bismuth borate.", "electronic_dielectric_constant": 4.54, "static_dielectric_constant": 23.0, "mean_born_charges_e": {"O": -2.58, "Ta": 6.32, "Zr": 5.48}}, "run_times": ["r²SCAN+rVV10 relaxation, perturbation theory with a field and Allen–Feldman sums in our DFT code (101 atoms): 626 s on 16 vCPUs (AMD EPYC)."]}